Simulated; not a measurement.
{"formula": "Mn5Cr3O16", "space_group": "Cm", "property": "effective masses", "method": {"name": "r²SCAN+U without spin–orbit coupling or phonons, as the bare bands' conductivity masses, averaged over each edge's carriers at 300 K", "program": "The DFT code and BoltzTraP2 26.3.1"}, "notes": ["A carrier's mass is the harmonic mean over directions.", "The distance to the next band is the least at one k-point, among the states within 0.1 eV of the edge.", "A density-of-states mass is that of one band with both spins which would hold as many carriers.", "The moments are held in their order, which a real crystal may have lost at 300 K. Another order, even of nearly the same energy, can halve or double a heavy mass.", "These masses can depend strongly on the U, and with the same U two codes differed by a quarter in one of our tests. Real carriers in such a crystal may hop as small polarons, which are left out.", "Coordinates of k are in the reciprocal axes of the conventional cell.", "The remaining notes are on the crystal's structure and ground state.", "In our tests on oxides, the gap in r²SCAN with a U missed measured ones by 0.5 eV on average, and was about as often too wide as too narrow.", "r²SCAN+U can choose the wrong magnetic order, or give one to a crystal that really has none."], "caution": "Some of these results are doubtful; see the notes after them.", "values": {"electron_mass_mₑ": 3.7, "electron_masses_by_direction_mₑ": {"along b": 2.7, "at 19° from the normal to the ab plane": 4.1, "at 19° from a": 5.4}, "electron_density_of_states_mass_mₑ": 1.9, "effective_density_of_conduction_states_at_300_K_per_cm3": 6.7e+19, "conduction_bottom_at": "zone-boundary point k = (0, 0, 0.5)", "distance_to_the_next_conduction_band_of_its_spin_eV": 0.18, "distance_to_the_conduction_bottom_of_the_other_spin_eV": 1.48, "hole_mass_mₑ": 3.1, "hole_masses_by_direction_mₑ": {"along a": 1.6, "along b": 3.0, "along c": 35}, "hole_density_of_states_mass_mₑ": 2.2, "effective_density_of_valence_states_at_300_K_per_cm3": 8.4e+19, "valence_top_at": "zone-boundary point k = (1, 0, 0)", "distance_to_the_next_valence_band_of_its_spin_eV": 0.33, "distance_to_the_valence_top_of_the_other_spin_eV": 1.08}, "structure": {"cell": {"a": 9.899, "b": 5.695, "c": 8.702, "beta": 90.4}, "sites": [["Mn", "2a", 0, 0, 0], ["Mn", "2a", 0.1604, 0, 0.7328], ["Mn", "2a", 0.495, 0, 0.234], ["Mn", "4b", 0.4147, 0.2484, 0.5029], ["Cr", "2a", 0.6662, 0, 0.5142], ["Cr", "4b", 0.2488, 0.2523, 0.0115], ["O", "2a", 0.1584, 0, 0.1181], ["O", "2a", 0.3022, 0, 0.8763], ["O", "2a", 0.3499, 0, 0.3728], ["O", "2a", 0.4919, 0, 0.6159], ["O", "2a", 0.6554, 0, 0.1055], ["O", "2a", 0.8322, 0, 0.397], ["O", "2a", 0.8326, 0, 0.8969], ["O", "2a", 0.9952, 0, 0.6141], ["O", "4b", 0.0674, 0.2839, 0.3747], ["O", "4b", 0.0898, 0.2172, 0.8726], ["O", "4b", 0.2428, 0.2478, 0.6098], ["O", "4b", 0.4118, 0.2447, 0.1104]], "relaxed_in": "r²SCAN+U (U = 1.7 eV on Mn and 1 eV on Cr)", "starting_structure": "a calculated one from the Materials Project"}, "ground_state": {"method": "r²SCAN+U", "program": "dft", "energy_above_hull_meV_per_atom": 77, "magnetic_order": "ferromagnetic"}, "notes_on_the_results": {"notes": ["The gap of these bands, 0.41 eV, is well under HSE06's, 1.96, but HSE06 can overstate the gaps of such compounds, so either may be the nearer.", "The real crystal may be a metal, without these band edges."], "on_the_method": {"known_error": "We have no test on magnets or on bands as narrow as its electrons' and holes', whose masses depend strongly on the functional and the U, and whose real carriers often hop as small polarons."}}, "run_times": {"this_property": ["r²SCAN+U single point with band energies, 5 runs (24 atoms, 196 k-points, spin-polarised): from 56 s (bands at 59 k-points) to 2.8 min (bands at 320 k-points) on 16 vCPUs (AMD EPYC), summing to 9.2 min.", "BoltzTraP2, band interpolation and Boltzmann transport (24 atoms, 7 bands, 377 irreducible k-points): 8 s on 4 vCPUs (AMD EPYC).", "Together these used 2.5 vCPU-hours."]}}